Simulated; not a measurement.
{"formula": "Rb3Au3Sb2", "space_group": "R-3m", "property": "surface energy and band edges", "of": {"face": "(0 1 -1 5)", "termination": "half a plane of Au, with Sb at 0.77 Å beneath it as cut"}, "method": {"name": "r²SCAN+rVV10 on a slab, with HSE06 for the band edges that are marked so", "program": "dft", "known_error": "In our tests on ten faces, ionisation energies were on average 0.4 eV off in HSE06 and 0.8 in r²SCAN, and up to 1.1 and 1.7 too low (MgO), and seven faces' affinities 0.3 and 0.4 eV off on average, and up to 0.9 and 1.2; the surface energy is untested."}, "notes": ["The band edges are the crystal's own, and leave out the face's states in the gap.", "The cut leaves half of one plane on each side, and a face that ends in a whole plane can have very different values.", "The slab is bare and stoichiometric. A learned potential (PET-OMat) chose its cut and starting positions, from which r²SCAN+rVV10 relaxed it, with its middle held. A reconstruction may have been missed.", "The values leave out spin–orbit coupling.", "The remaining notes are on the crystal's structure and ground state.", "The gap in r²SCAN+rVV10 is typically 20 to 30% too narrow, by our tests."], "caution": "Some of these results are doubtful; see the notes after them.", "values": {"surface_energy_J_per_m2": 0.5, "ionisation_energy_eV": 3.59, "electron_affinity_eV": 2.31, "ionisation_energy_hse06_eV": 3.66, "electron_affinity_hse06_eV": 2.12, "gap_at_face_eV": 0.2, "filled_surface_states_above_valence_top_eV": 0.3, "empty_surface_states_below_conduction_bottom_eV": 0.78, "tensile_surface_stress_averaged_over_directions_N_per_m": -0.1, "outer_atoms_move_out_from_slab_middle_A": {"Au": -0.58}}, "structure": {"cell": {"a": 6.406, "c": 21.78}, "sites": [["Rb", "3a", 0, 0, 0], ["Rb", "6c", 0, 0, 0.4198], ["Au", "9d", 0.5, 0, 0.5], ["Sb", "6c", 0, 0, 0.255]], "relaxed_in": "r²SCAN+rVV10", "starting_structure": "a measured one from the Crystallography Open Database", "slab": {"atoms": 96, "thickness_A": 20.6, "surface_cell": {"a": 12.18, "b": 12.81, "gamma": 105.2}}}, "ground_state": {"method": "r²SCAN+rVV10", "program": "dft", "energy_above_hull_meV_per_atom": 0, "magnetic_order": "none"}, "notes_on_the_results": {"notes": ["Relaxing moves Au atoms by up to 1.2 Å, so the values are of a face that has rearranged, and may no longer end as it was cut.", "The cut breaks 10.6 Rb–Sb (3.59 to 4.07 Å) and 1.3 Au–Sb (2.67 Å) bonds per nm², besides 14.6 Rb–Au (3.65 to 4.07 Å), 4.0 Rb–Rb (3.49 to 4.15 Å) and 2.7 Au–Au (3.20 Å) contacts, for the two new faces together.", "Another cut of this face, which the learned potential puts about as low or lower, wasn't calculated to the end or failed a check."]}, "run_times": {"this_property": ["The learned potential PET-OMat, first guess at the structure, which DFT may not use (8 atoms): 11 s on 4 vCPUs (Intel Xeon).", "The learned potential PET-OMat, screening and relaxations of candidate slabs, 3 runs (at most 128 atoms): from 74 s (1 face) to 6.2 min (12 faces) on 16 vCPUs (AMD EPYC), summing to 9.8 min.", "r²SCAN+rVV10 relaxation in a fixed cell (32 atoms, 6 k-points, cell with vacuum, 5 steps): 70 s on 4 vCPUs (Intel Xeon 6975P-C).", "r²SCAN+rVV10 relaxation in a fixed cell, 6 runs (cell with vacuum): from 30 s (48 atoms, 6 k-points, 4 steps) to 3.0 min (96 atoms, 4 k-points, 7 steps) on 16 vCPUs (AMD EPYC), summing to 10 min.", "r²SCAN+rVV10 single point, 17 runs: from 14 s (32 atoms, 4 k-points, cell with vacuum) to 4.6 min (80 atoms, 35 k-points, cell with vacuum) on 16 vCPUs, summing to 21 min.", "r²SCAN+rVV10 single point, 3 runs: from 9 s (8 atoms, 60 k-points) to 14 s (16 atoms, 32 k-points) on 4 vCPUs, summing to 33 s.", "r²SCAN+rVV10 single point with band energies, 3 runs (cell with vacuum): from 76 s (48 atoms, 8 k-points, bands at 14 k-points) to 6.1 min (80 atoms, 35 k-points, bands at 17 k-points) on 16 vCPUs, summing to 12 min.", "r²SCAN+rVV10 single point with band energies, 2 runs (8 atoms, bands at 1 k-point): 6 s (36 k-points) and 7 s (108 k-points) on 4 vCPUs (AMD EPYC).", "HSE06 single point with band energies (8 atoms, 108 k-points, bands at 4 k-points): 46 s on 16 vCPUs (AMD EPYC).", "HSE06 single point, 3 runs (cell with vacuum): from 66 s (32 atoms, 4 k-points) to 10 min (64 atoms, 4 k-points) on 16 vCPUs (AMD EPYC), summing to 19 min.", "Together these used 19 vCPU-hours.", "These runs were for 5 cuts of its faces together."]}}